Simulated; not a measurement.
{"formula": "HgC10N2H8Br2", "space_group": "Cmmm", "property": "one free layer's structure and bands, and the energy to peel it off the crystal", "method": {"name": "r²SCAN+rVV10, with HSE06 for the gap that is marked so", "program": "dft", "known_error": "In our tests its exfoliation energies lay within the wide scatter of measurements for three crystals and 35% under the one measurement for a fourth, the gaps of 11 monolayers were on average a fifth narrower than tunnelling spectra give on a substrate (which itself narrows them), and the ionisation energies of three dichalcogenides were within 0.15 eV of the usual values on a substrate, so that with the narrow gaps their affinities came out 0.4 to 0.6 eV too large, while wide-gap BN's ionisation energy was 1.5 eV too small. Those tests were all without HSE06."}, "notes": ["X lies along the layer's a, and Y along its b.", "The layer's other figures leave out spin–orbit coupling.", "The shortest contact between the crystal's layers is H–H.", "The layer was relaxed with about 14 Å of vacuum between its images, keeping its symmetry, and wasn't tested for distortions or unstable vibrations. Its cell is converged to about 0.3% by its stress, with any steps made between relaxations in fixed cells.", "The space group and the ground state are the bulk crystal's, as are the sizes of the errors in the later notes, though their warnings about the method hold for the layer too.", "The remaining notes are on the crystal's structure and ground state.", "The gap in r²SCAN+rVV10 is typically 20 to 30% too narrow, by our tests."], "caution": "Some of these results are doubtful; see the notes after them.", "structure": {"free_layer": {"layer_group_in_its_standard_setting": "pmmm", "cell": {"a": 3.876, "b": 11.927, "gamma": 90.0}, "columns": ["element", "x", "y", "height_Å"], "atoms": [["N", 0.0, 0.2035, 0.0], ["N", 0.0, 0.7965, 0.0], ["H", 0.0, 0.4168, -2.157], ["H", 0.0, 0.5832, -2.157], ["H", 0.0, 0.2099, -2.051], ["H", 0.0, 0.7901, -2.051], ["H", 0.0, 0.2099, 2.051], ["H", 0.0, 0.7901, 2.051], ["H", 0.0, 0.4168, 2.157], ["H", 0.0, 0.5832, 2.157], ["Hg", 0.0, 0.0, 0.0], ["C", 0.0, 0.3762, -1.19], ["C", 0.0, 0.6238, -1.19], ["C", 0.0, 0.2602, -1.147], ["C", 0.0, 0.7398, -1.147], ["C", 0.0, 0.4379, 0.0], ["C", 0.0, 0.5621, 0.0], ["C", 0.0, 0.2602, 1.147], ["C", 0.0, 0.7398, 1.147], ["C", 0.0, 0.3762, 1.19], ["C", 0.0, 0.6238, 1.19], ["Br", 0.5, 0.0, -2.023], ["Br", 0.5, 0.0, 2.023]], "relaxed_in": "r²SCAN+rVV10"}, "bulk_crystal": {"cell": {"a": 11.62, "b": 12.635, "c": 3.869}, "sites": [["N", "4g", 0.1966, 0, 0], ["H", "8p", 0.0846, 0.3289, 0], ["H", "8p", 0.203, 0.1625, 0], ["Hg", "2a", 0, 0, 0], ["C", "4g", 0.4364, 0, 0], ["C", "8p", 0.1263, 0.4055, 0], ["C", "8p", 0.2452, 0.4088, 0], ["Br", "4j", 0, 0.1703, 0.5]], "relaxed_in": "r²SCAN+rVV10", "starting_structure": "a measured one from the Crystallography Open Database"}}, "values": {"exfoliation_energy_meV_per_Å2": 19.0, "exfoliation_energy_meV_per_atom": 37, "layer_band_gap_eV": 1.33, "layer_gap_is_direct": false, "layer_least_direct_gap_eV": 1.64, "layer_valence_top_at": "Y", "layer_conduction_bottom_at": "X", "layer_band_gap_hse06_eV": 2.08, "layer_band_gap_with_spin_orbit_eV": 1.29, "layer_ionisation_energy_eV": 5.13, "layer_electron_affinity_eV": 3.81, "layer_magnetic_order": "none", "layer_thickness_between_outermost_nuclei_Å": 4.31, "layer_strain_when_freed_percent": {"least": 0.2, "greatest": 2.6}, "layer_spacing_in_the_crystal_Å": 6.32, "shortest_contact_between_layers_Å": 2.47}, "ground_state": {"method": "r²SCAN+rVV10", "program": "dft", "energy_above_hull_meV_per_atom": 251, "magnetic_order": "none"}, "notes_on_the_results": {"notes": ["Where the edges lie is less sure than the gap, since other valleys may come close.", "In HSE06, by the DFT code, at the same positions and without spin–orbit coupling, the layer's gap is 2.08 eV, indirect by 0.34 eV. The crystal's gap in HSE06 is 2.61 eV.", "In the DFT code's r²SCAN+rVV10, the layer's gap is 1.29 eV with spin–orbit coupling and 1.33 eV without."]}, "run_times": {"this_property": ["r²SCAN+rVV10 single point, 5 runs (23 atoms): from 11 s (60 k-points) to 20 s (12 k-points, cell with vacuum) on 4 vCPUs (AMD EPYC), summing to 82 s.", "r²SCAN+rVV10 single point, 7 runs (23 atoms, 60 k-points): 6 to 8 s each on 16 vCPUs (AMD EPYC), summing to 50 s.", "r²SCAN+rVV10 relaxation in a fixed cell, 7 runs (23 atoms): from 10 s (12 k-points, cell with vacuum, 4 steps) to 16 s (60 k-points, 6 steps) on 16 vCPUs (AMD EPYC), summing to 87 s.", "r²SCAN+rVV10 single point with band energies, 4 runs (23 atoms, 12 k-points): from 8 s (bands at 21 k-points) to 19 s (bands at 32 k-points) on 16 vCPUs (AMD EPYC), summing to 49 s.", "HSE06 single point with band energies (23 atoms, 10 k-points, bands at 5 k-points, cell with vacuum): 27 s on 32 vCPUs (AMD EPYC).", "HSE06 single point with band energies (23 atoms, 32 k-points, bands at 1 k-point): 24 s on 16 vCPUs (AMD EPYC).", "r²SCAN+rVV10+SOC single point with band energies (23 atoms, 8 k-points, bands at 12 k-points, cell with vacuum): 27 s on 16 vCPUs (AMD EPYC).", "Together these used 83 vCPU-minutes."]}}